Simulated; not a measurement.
{"formula": "CaMo2O4", "space_group": "Pnma", "property": "relaxed structure and formation energy", "method": {"name": "r²SCAN+U (U = 2.7 eV on Mo)", "program": "our DFT code", "known_error": "On oxides and halides with a U in our tests, it missed measured formation enthalpies by 0.03 eV per atom and volumes by 1% on average. Its competing phases and elements may have used one too. Put on one zero, their energies agreed within 0.13 meV per atom in nine of ten, but about one magnetic run in fifty ended in another state."}, "notes": ["The hull is built from a list of measured and predicted phases of these elements, in the same method. Most of those were relaxed by a learned potential and then loosely by DFT, which in a few left the potential's cell as it was.", "The energies of the metals with a U, and of O₂, F₂ and Cl₂, each have a shift that is fitted to measured formation enthalpies.", "A label such as Mo1 counts that element's sites, in the structure's order.", "The formation energy is relative to fcc Ca, Mo's fitted energy and O₂'s fitted energy.", "The relaxed crystal is itself among the listed phases, one from the Materials Project.", "In r²SCAN+U, our DFT code puts Mo₂O₃, of which our lists have no measured sample, 0.2 eV per Mo below a mixture of Mo and MoO₂, with the metal at its fitted energy. VASP, whose U acts on other orbitals, puts it 0.1 eV above. So the energy of a reaction in which trivalent Mo changes its valence is unsure by a few tenths of an eV per Mo, which can bear on the energy above the hull.", "Its gap is called direct or indirect in the zone of the magnetic cell, which is twice as large as the crystal's primitive cell and folds its bands.", "The gap in r²SCAN+U may be too narrow, but a U on Mo or W can also open a gap in a crystal that is really a metal.", "r²SCAN+U can choose the wrong magnetic order, or give one to a crystal that really has none."], "caution": "Some of these results are doubtful; see the notes after them.", "values": {"formation_energy_eV_per_atom": -2.387, "energy_above_hull_meV_per_atom": 0, "band_gap_eV": 3.38, "gap_is_direct": true, "least_direct_gap_eV": 3.38, "density_g_per_cm3": 5.89, "volume_Å3_per_atom": 11.93, "magnetic_order": "antiferromagnetic", "kind_of_order_is_decided_in_this_method": true, "net_moment_μB_per_formula_unit": 0.0, "dimensions_of_bonding": 3, "is_polar": false, "nearest_neighbours_Å": {"Mo–O": 2.08, "Ca–O": 2.39}, "neighbours": {"Ca": "8 O at 2.39 to 2.64 Å", "Mo1 and Mo2": "6 O at 2.08 to 2.18 Å [MoO₆ octahedron, angles 83 to 104°]", "O1, O2 and O3": "3 Mo at 2.14 to 2.18 Å and 2 Ca at 2.39 to 2.47 Å", "O4": "3 Mo (1 at 2.08 and 2 at 2.10 Å) and 2 Ca at 2.63 and 2.64 Å"}, "shortest_distances_of_other_pairs_Å": {"Ca–Mo": 3.09, "Ca–Ca": 3.1, "Mo–Mo": 3.1}, "lowest_mixture_of_other_formulas": [{"formula": "CaMoO3", "space_group": "P2_1/c", "share_of_atoms": 0.714, "formation_energy_eV_per_atom": -2.637, "structure_is_from": "the Materials Project"}, {"formula": "Mo2O3", "space_group": "R-3c", "share_of_atoms": 0.238, "formation_energy_eV_per_atom": -1.926, "structure_is_by_analogy": true}, {"formula": "Mo", "share_of_atoms": 0.048}], "energy_above_that_mixture_meV_per_atom": -45}, "structure": {"cell": {"a": 9.511, "b": 3.102, "c": 11.322}, "sites": [["Ca", "4c", 0.2396, 0.25, 0.1564], ["Mo", "4c", 0.0604, 0.25, 0.3844], ["Mo", "4c", 0.0876, 0.25, 0.8985], ["O", "4c", 0.0897, 0.25, 0.5742], ["O", "4c", 0.297, 0.25, 0.8229], ["O", "4c", 0.3792, 0.25, 0.5305], ["O", "4c", 0.4722, 0.25, 0.2839]], "relaxed_in": "r²SCAN+U (U = 2.7 eV on Mo)", "before_relaxation": {"source": "a calculated one from the Materials Project", "space_group": "Pnma", "cell": {"a": 9.678, "b": 2.902, "c": 11.103}, "sites": [["Ca", "4c", 0.2203, 0.25, 0.1745], ["Mo", "4c", 0.034, 0.25, 0.4071], ["Mo", "4c", 0.097, 0.25, 0.8994], ["O", "4c", 0.1222, 0.25, 0.5774], ["O", "4c", 0.3135, 0.25, 0.8463], ["O", "4c", 0.3913, 0.25, 0.5419], ["O", "4c", 0.4571, 0.25, 0.2714]]}}, "notes_on_the_results": {"notes": ["DFT reaches this structure both by itself and after a learned potential has taken the relaxation's first steps. No distortion of lower symmetry was looked for, except any that an order of spins or orbitals brings, so the crystal may be unstable against one.", "Through its 8 O, Ca shares faces with 2 Ca and 2 Mo, edges with 5 Mo, and corners with 2 Ca and 8 Mo. Through its 6 O, Mo1 shares faces with 2 Ca, edges with 4 Mo, and corners with 6 Ca and 4 Mo (Mo–O–Mo 117 to 132°). Through its 6 O, Mo2 shares edges with 5 Ca and 4 Mo, and corners with 2 Ca and 4 Mo (Mo–O–Mo 117 to 132°).", "Another structure of this formula, one from the Materials Project in space group Cmcm, lies 31 meV per atom above the crystal.", "The lowest calculated mixture of competing phases rests on the fitted energy of Mo, with which that metal's compounds are usually off by 0.1 eV for each of its atoms, and seldom by over 0.3. Alloys and other metal-rich compounds of Mo are left out in r²SCAN+U, and one of them might lower the mixture.", "In its magnetic order, a distortion shifts atoms by up to 0.03 Å, which is averaged out in the structure that is given.", "Occupations of the d shells' natural orbitals, out of 1 for each spin, with U = 2.7 eV on Mo: Mo1, majority 0.98 × 2, 0.97, 0.30 × 2 and minority 0.26, 0.25, 0.13, 0.12, 0.10; Mo2, majority 0.99, 0.98, 0.97, 0.30 × 2 and minority 0.26, 0.25, 0.12 × 2, 0.11.", "A U works against bonds between atoms of Mo or W, and favours moments in their place. In our tests the U stretched the Mo–Mo pairs of four halides 0.6 to 0.7 Å beyond their measured lengths, which r²SCAN alone missed by 0.2 to 0.3. It stretched two other crystals' by 0.2, and left several as they were. In this crystal, atoms of Mo or W have moments, and their polyhedra share edges or faces. Not all such neighbours really bond. But if these do, their moments, their couplings and the gap may be false, and a form with shorter bonds may be more stable. An oxide may also seem much more stable than it is: of 36 with such moments, the U lowered the energy above the hull in 28, and by over 100 meV per atom in 11."]}, "run_times": {"relaxation_and_ground_state": ["The learned potential PET-MAD, first guess at the structure, which DFT may not use (28 atoms): 16 s on 4 vCPUs (AMD EPYC).", "Our DFT code, r²SCAN+U single point, 10 runs (28 atoms): from 27 s (81 k-points, light settings) to 2.9 min (28 k-points, spin-polarised) on 4 vCPUs (AMD EPYC), summing to 11 min.", "Our DFT code, r²SCAN+U single point, 121 runs (spin-polarised): from 13 s (28 atoms, 108 k-points, light settings) to 1.9 min (28 atoms, 81 k-points, light settings) on 16 vCPUs (AMD EPYC), summing to 78 min.", "Our DFT code, r²SCAN+U search for the lowest filling of the orbitals, 2 runs (28 atoms, 10 k-points, spin-polarised, light settings): 10 to 14 min each on 4 vCPUs (AMD EPYC).", "Our DFT code, r²SCAN+U relaxation, 25 runs (spin-polarised): from 16 s (28 atoms, 32 k-points, 2 steps) to 3.4 min (28 atoms, 120 k-points, 10 steps) on 16 vCPUs, summing to 30 min.", "Our DFT code, r²SCAN+U single point, 29 runs (28 atoms, 108 k-points, spin-polarised, light settings): 1.9 to 11 min each on 16 vCPUs (AMD EPYC), summing to 3.9 h.", "Our DFT code, r²SCAN+U single point with band energies, 3 runs (56 atoms, 60 k-points, spin-polarised): from 1.7 min (bands at 31 k-points) to 2.4 min (bands at 59 k-points) on 16 vCPUs (AMD EPYC), summing to 5.7 min.", "Together these used 95 vCPU-hours."]}}